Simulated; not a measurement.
{"formula": "Ag6GaSn", "space_group": "P4/mmm", "property": "Bader charges", "method": {"name": "r²SCAN, with Bader's analysis of the density", "program": "our DFT code", "known_error": "In our tests on over 100 crystals, our DFT code's and VASP's mean charges of an element differed by 0.01 e in the median, and by about 0.3 e at most, in perchlorates, where our DFT code's match a calculation with all the electrons."}, "notes": ["A Bader charge is not an oxidation state: in a salt it's usually smaller, and in an alloy it also counts how the atoms share the space.", "Our own script averages the atoms' charges, and gives any maximum of the density on a bond between two like atoms of a non-metal or metalloid to those atoms.", "Electrons between the atoms, as in an electride, count as an atom's unless the density has a maximum there.", "The values leave out spin–orbit coupling.", "The remaining notes are on the crystal's structure and ground state.", "r²SCAN puts grey tin, the reference for Sn, about 0.1 eV per atom too far below white tin, the metal (against the real difference in Mehl et al., arXiv:2010.07168). So a metal's formation energy can be about 0.1 eV too high for each Sn atom, as our fit to measured intermetallics also finds, with a wide scatter. That changes its energy above the hull only where elemental Sn is a competing phase."], "structure": {"cell": {"a": 4.146, "c": 8.332}, "sites": [["Ag", "1a", 0, 0, 0], ["Ag", "1b", 0, 0, 0.5], ["Ag", "4i", 0, 0.5, 0.2393], ["Ga", "1c", 0.5, 0.5, 0], ["Sn", "1d", 0.5, 0.5, 0.5]], "relaxed_in": "r²SCAN", "starting_structure": "a calculated one from the Alexandria database"}, "values": {"mean_charges_e": {"Ag": -0.09, "Ga": 0.25, "Sn": 0.26}, "mean_basin_volumes_Å3": {"Ag": 17.8, "Ga": 15.9, "Sn": 20.4}}, "ground_state": {"method": "r²SCAN", "program": "our DFT code", "energy_above_hull_meV_per_atom": 47, "magnetic_order": "none"}, "run_times": {"this_property": ["Our DFT code, r²SCAN single point with Bader charges (8 atoms, 576 k-points): 18 s on 4 vCPUs (AMD EPYC)."]}}